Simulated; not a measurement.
{"formula": "SmCuP2", "space_group": "I4/mmm", "property": "surface energy and work function", "of": {"face": "(0 0 1)", "termination": "half a plane of P, with Sm at 2.30 Å beneath it as cut"}, "method": {"name": "r²SCAN on a slab", "program": "our DFT code", "known_error": "In our r²SCAN tests, work functions were 0.2 eV too low on average and up to 0.7 (37 faces of 16 crystals), and five elements' mean surface energies within 21% of measurement; compounds' are untested."}, "notes": ["The surface stress is rough: in our test on one face of a metal, it went from 0.8 to 1.9 N/m with the mesh and the thickness.", "The cut leaves half of one plane on each side, and a face that ends in a whole plane can have very different values.", "The cut breaks 28.2 Sm–P (2.98 Å) and 14.1 P–P (2.66 Å) bonds per nm², for the two new faces together.", "The slab is bare and stoichiometric. A learned potential (PET-OMat) chose its cut and starting positions, from which r²SCAN relaxed it, with its middle held. A reconstruction may have been missed, and no other thickness was tried.", "The remaining notes are on the crystal's structure and ground state.", "A real form can lie above another if it is made at high pressure or temperature. DFT can also misrank two forms, as r²SCAN puts rutile above anatase, and hcp Co above bcc.", "Sm is calculated as trivalent, with its 4f electrons held in the core, so their moment and levels are left out. Its PAW file is pslibrary's, regenerated with an added f projector that was set by agreement with VASP."], "caution": "Some of these results are doubtful; see the notes after them.", "values": {"surface_energy_J_per_m2": 1.11, "work_function_eV": 5.28, "tensile_surface_stress_averaged_over_directions_N_per_m": -0.1, "outer_atoms_move_out_from_slab_middle_A": {"P": {"least": -0.2, "greatest": 0.07}}}, "structure": {"cell": {"a": 3.766, "c": 19.848}, "sites": [["Sm", "4e", 0, 0, 0.116], ["Cu", "4d", 0, 0.5, 0.25], ["P", "4c", 0, 0.5, 0], ["P", "4e", 0, 0, 0.3232]], "relaxed_in": "r²SCAN", "starting_structure": "a calculated one from the Materials Project", "slab": {"atoms": 32, "thickness_A": 19.8, "surface_cell": {"a": 3.77, "b": 7.53, "gamma": 90.0}}}, "ground_state": {"method": "r²SCAN", "program": "our DFT code", "energy_above_hull_meV_per_atom": 37, "magnetic_order_without_4f_moments": "none"}, "notes_on_the_results": {"notes": ["Relaxed in a learned potential, the crystal itself gains a little by distorting, which may have lowered this surface energy by up to 0.06 J/m².", "The remaining notes are on the crystal's structure and ground state.", "The crystal lies 37 meV per atom above another structure of this formula, one built by analogy in space group Pnma."]}, "run_times": {"this_property": ["The learned potential PET-OMat, first guess at the structure, which DFT may not use (8 atoms): 10 s on 4 vCPUs (Intel Xeon).", "The learned potential PET-OMat, screening and relaxations of candidate slabs, 4 runs (at most 112 atoms): from 42 s (1 face) to 4.9 min (12 faces) on 16 vCPUs (AMD EPYC), summing to 8.3 min.", "Our DFT code, r²SCAN relaxation in a fixed cell, 5 runs (cell with vacuum): from 51 s (32 atoms, 50 k-points, 5 steps) to 1.9 min (64 atoms, 15 k-points, 5 steps) on 16 vCPUs (AMD EPYC), summing to 6.7 min.", "Our DFT code, r²SCAN single point, 8 runs: from 45 s (16 atoms, 768 k-points) to 2.5 min (64 atoms, 32 k-points, cell with vacuum) on 16 vCPUs, summing to 11 min.", "Our DFT code, r²SCAN single point, 2 runs (8 atoms): 78 s (1,440 k-points) and 81 s (1,620 k-points) on 4 vCPUs (AMD EPYC).", "Together these used 7.2 vCPU-hours.", "These runs were for 5 cuts of its faces together."]}}